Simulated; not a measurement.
{"formula": "Li3Pr2(BO3)3", "space_group": "P2_1/c", "property": "band gap under pressure", "method": {"name": "r²SCAN, from cells of slightly less and more volume with the shape and atoms relaxed, at 0 K", "program": "our DFT code", "known_error": "In our tests of r²SCAN on nine mostly stiff crystals without moments, the gap's dE/d ln V was on average 1.0 eV from the measured one and its dE/dP 7 meV per GPa, though a soft crystal's error per GPa can be many times that; none of those tests used our PAW files with 4f in the core."}, "notes": ["With 4f held in the core, the band edges are those of the other electrons, and the real crystal may have a 4f level between them.", "The remaining notes are on the crystal's structure and ground state.", "Pr is calculated as trivalent, with its 4f electrons held in the core, so their moment and levels are left out. Its PAW file is pslibrary's, regenerated with an added f projector that was set by agreement with VASP.", "Pr's filled 4f level can really lie above the anions' bands, and narrow the gap greatly.", "The gap in r²SCAN is usually too narrow, unless a real 4f level lies inside it."], "structure": {"cell": {"a": 5.818, "b": 14.176, "c": 9.401, "beta": 113.14}, "sites": [["Li", "4e", 0.081, 0.2149, 0.2901], ["Li", "4e", 0.0769, 0.6661, 0.0044], ["Li", "4e", 0.446, 0.1107, 0.2919], ["Pr", "4e", 0.1535, 0.0025, 0.8403], ["Pr", "4e", 0.4418, 0.6643, 0.8083], ["B", "4e", 0.116, 0.164, 0.0288], ["B", "4e", 0.2362, 0.0141, 0.4864], ["B", "4e", 0.3861, 0.6771, 0.4833], ["O", "4e", -0.0074, 0.6697, 0.6301], ["O", "4e", 0.1737, 0.5658, 0.8956], ["O", "4e", 0.1666, 0.0752, 0.0936], ["O", "4e", 0.177, 0.2426, 0.1214], ["O", "4e", 0.1888, 0.1017, 0.4184], ["O", "4e", 0.2874, 0.6698, 0.324], ["O", "4e", 0.3471, 0.0061, 0.645], ["O", "4e", 0.4078, 0.7377, 0.0561], ["O", "4e", 0.4546, 0.595, 0.5689]], "relaxed_in": "r²SCAN", "starting_structure": "a measured one from the Crystallography Open Database"}, "values": {"gap_slope_with_pressure_meV_per_GPa": 24.5, "gap_slope_with_log_volume_eV": -2.56, "least_direct_gap_slope_with_log_volume_eV": -2.45, "hydrostatic_bulk_modulus_GPa": 104}, "ground_state": {"method": "r²SCAN", "program": "our DFT code", "energy_above_hull_meV_per_atom": 1, "band_gap_eV": 5.25, "magnetic_order_without_4f_moments": "none"}, "notes_on_the_results": {"notes": ["With 2% less and more volume (steps of 0.02 in ln V), and the shape and atoms relaxed, the pressure changes by +2.17 and −2.00 GPa, which is a bulk modulus of 104 GPa. Each 1% of volume changes a by 0.55%, b by 0.21% and c by 0.27%, and the angles too.", "The r²SCAN gap changes by +50 meV when squeezed and by −52 meV when stretched, so dE/d ln V is −2.56 eV and dE/dP is 24.5 meV per GPa.", "The least direct gap changes by +48 meV when squeezed and by −50 meV when stretched, so its dE/d ln V is −2.45 eV and its dE/dP is 23.4 meV per GPa."]}, "run_times": {"this_property": ["Our DFT code, r²SCAN relaxation in a fixed cell, 7 runs (68 atoms, 64 k-points): from 38 s (3 steps) to 2.8 min (5 steps) on 16 vCPUs, summing to 12 min.", "Our DFT code, r²SCAN single point with band energies, 3 runs (68 atoms, 12 k-points, bands at 37 k-points): 15 to 38 s each on 16 vCPUs, summing to 81 s.", "Together these used 3.7 vCPU-hours."]}}